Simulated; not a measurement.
{"formula": "VNiP", "space_group": "Pnma", "property": "dilute substitutional solute", "of": {"solute": "Sc"}, "method": {"name": "r²SCAN supercell, relaxed in a fixed cell and corrected for its strain", "program": "dft", "known_error": "In pure non-magnetic metals, plain r²SCAN missed 22 measured heats of solution by 0.13 eV on average and up to 0.5, 32 changes of volume by 0.6 Å³ and up to 3.8, with transition metals' the worst, and 18 bindings with a vacancy by 0.07 eV and up to 0.2, and all three heats at saturation were 0.3 to 0.7 eV too high; no compound was checked; no magnet was checked in this functional."}, "notes": ["One atom of Sc took the place of one of V or Ni or P in an antiferromagnetic supercell of 96 atoms that repeats every 9.6 Å, and the atoms were relaxed in the fixed cell. Each of three unlike sites was calculated."], "caution": "The crystal's structure or ground state is in some doubt; see the notes after the results.", "values": {"replaces": "V", "heat_of_solution_from_its_element_eV": -2.3, "chemical_potential_of_the_replaced_atom_for_that_heat_from_its_element_eV": -1.41, "heat_of_solution_at_saturation_eV": 0.47, "change_of_volume_Å3_per_solute_atom": 6.6}, "structure": {"cell": {"a": 5.85, "b": 3.515, "c": 6.807}, "sites": [["V", "4c", 0.0273, 0.25, 0.1686], ["Ni", "4c", 0.1437, 0.25, 0.5649], ["P", "4c", 0.2654, 0.25, 0.8748]], "relaxed_in": "r²SCAN", "starting_structure": "a calculated one from the Materials Project"}, "ground_state": {"method": "r²SCAN", "program": "dft", "energy_above_hull_meV_per_atom": 0, "magnetic_order": "antiferromagnetic"}, "notes_on_the_results": {"notes": ["Its heat of solution on V is −2.30 eV, counted from hcp Sc (space group P6_3/mmc, ferromagnetic in r²SCAN, unlike the real metal; the moments lower that metal by about 40 meV per Sc atom), so dissolving it gives off heat. That is for the growth of the host that favours the solute most, with a chemical potential, counted from the element at 0 K, of −1.41 eV for V, in equilibrium with solid V₂Ni₃P₃ from our own calculations. The heat would be 1.06 eV on Ni and 2.43 eV on P, in the growth that favours each. So those differences needn't be site preferences. The Sc prefers the site of V to that of Ni by 3.36 eV where the host is grown poorest in V or Ni, and the site of V to that of Ni by 3.05 eV where it is poorest in P. At saturation the heat on V is 0.47 eV, with chemical potentials, counted from the elements at 0 K, of −1.92 eV for Sc and −0.57 eV for V, in equilibrium with solid ScNiP from the Materials Project. The higher the heat at saturation, the less dissolves.", "With the Sc on V, relaxing moves the nearest atoms: 5 P by 0.07 Å outwards on average; 6 Ni by 0.02 Å outwards; 2 V by 0.02 Å outwards on average. The Sc ends 0.05 Å off the site, and as nearest neighbours has 5 P at 2.54 to 2.60 Å, 6 Ni at 2.69 to 2.80 Å and 2 V at 2.95 to 2.98 Å. By the cell's stress and the host's bulk modulus, each atom of Sc would swell the crystal by 6.6 Å³, or 57% of a mean atom's volume. For the fixed cell's strain, 0.01 eV has been taken off its energy there. The Sc itself has next to no moment. The cell has a net moment of 1.60 μB.", "On Ni the Sc would change the volume by +12.9 Å³, and has 4 P at 2.40 to 2.44 Å, 2 Ni at 2.61 Å and 6 V at 2.72 to 2.80 Å. On P it would change the volume by +11.1 Å³, and has 4 Ni at 2.39 to 2.42 Å and 5 V at 2.55 to 2.71 Å.", "No site between the atoms was calculated. Each cell was relaxed again after the Sc had been pushed 0.3 Å off its place, so that no symmetry could hold it. That gained no more than 0.02 eV. A lower form may still have been missed. Zero-point motion and the entropy of vibrations are left out.", "The remaining notes are on the crystal's structure and ground state.", "Only some starts reach its moments, and DFT often gives such a metal moments that the real one lacks, so this one's may not be real."]}, "run_times": {"this_property": ["Choice of a supercell: 2 s on 16 vCPUs (AMD EPYC).", "r²SCAN single point (24 atoms, 576 k-points, spin-polarised): 30 s on 16 vCPUs (AMD EPYC 9R45).", "r²SCAN single point, 8 runs (spin-polarised): from 72 s (24 atoms, 576 k-points) to 5.9 min (96 atoms, 16 k-points) on 16 vCPUs (Intel Xeon), summing to 28 min.", "r²SCAN single point, 3 runs (96 atoms, 144 k-points, spin-polarised): 13 to 23 min each on 32 vCPUs (Intel Xeon), summing to 56 min.", "r²SCAN relaxation in a fixed cell, 9 runs (96 atoms, 16 k-points, spin-polarised): from 3.6 min (4 steps) to 10 min (6 steps) on 16 vCPUs, summing to 69 min.", "Together these used 56 vCPU-hours.", "Its runs, timed or not, include those on the perfect crystal, but not any shared ones behind its elements' energies and its competing phases."]}}